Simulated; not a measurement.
{"formula": "Mn3SbO8", "space_group": "P6_3mc", "property": "orbital make-up of the electronic states", "method": {"name": "r²SCAN+U (U = 1.7 eV on Mn), with Löwdin's projections of the states", "program": "our DFT code", "known_error": "In our tests on eleven compounds of Cr to Ni, VASP's U, which acts on other orbitals than our DFT code's, gave the d states 1 to 9 points more of the valence edge, in one made the lowest empty state another band's, and moved the d states' centre up by up to 0.4 eV and the anion's p down by up to 0.6 in the five where those were compared, while another choice of orbitals often changes a share by 10 to 60% of itself."}, "notes": ["Our DFT code projects the states on free atoms' orbitals, made orthogonal by Löwdin's method, and our own script averages over energy, so counts and shares are approximate.", "A shell's centre is the mean energy of the middle 80% of its filled states, over all its element's atoms, and its marks are the means around their 10% and 90% points. Its count includes its share of the bonds, so a formally empty shell has one too.", "What a shell has below the lowest energy that is counted, as in the 2s bands of N, O and F, is left out, so its count can be short.", "Energies are from the Fermi level, and states are counted down to −12 eV, or −17 for Sb 5s. A shell may have gaps between its marks, so its centre is a mean and needn't be a level. Weight in a distant band can pull a mark far out, and the centre too.", "The U lowers the filled states of the shell that it acts on and raises the empty ones, so these figures depend on its size.", "Densities of states are of both spins, and are converged to about 5%, except beside narrow peaks and in dips. Those at the Fermi level are averaged over about 0.1 eV, so beside a steep edge they take in its tail.", "The rest of the states lies in shells that aren't named, such as most elements' outer s, or in no orbital, as between the atoms. Most metals' empty p shells aren't projected on, so their neighbours' counts and shares take in part of that weight.", "These states are calculated without spin–orbit coupling, which would split Sb 5p.", "The remaining notes are on the crystal's structure and ground state.", "r²SCAN+U can choose the wrong magnetic order, or give one to a crystal that really has none."], "caution": "The crystal's structure or ground state is in some doubt; see the notes after the results.", "structure": {"cell": {"a": 5.798, "c": 9.207}, "sites": [["Mn", "6c", 0.1676, 0.8324, 0], ["Sb", "2b", "1/3", "2/3", 0.277], ["O", "2a", 0, 0, 0.0951], ["O", "2b", "1/3", "2/3", 0.8999], ["O", "6c", 0.1664, 0.8336, 0.3888], ["O", "6c", 0.4814, 0.5186, 0.1269]], "relaxed_in": "r²SCAN+U (U = 1.7 eV on Mn)", "starting_structure": "a calculated one from the Alexandria database"}, "values": {"filled_shells": {"Mn 3d": {"electrons_per_atom": 4.8, "centre_eV": -5.3, "lower_mark_eV": -7.5, "upper_mark_eV": -2.7}, "Sb 5s": {"electrons_per_atom": 0.7, "centre_eV": -9.82, "lower_mark_eV": -10.3, "upper_mark_eV": -6.1}, "Sb 5p": {"electrons_per_atom": 1.0, "centre_eV": -6.55, "lower_mark_eV": -7.9, "upper_mark_eV": -3.8}, "O 2p": {"electrons_per_atom": 4.9, "centre_eV": -4.56, "lower_mark_eV": -7.3, "upper_mark_eV": -2.4}}, "states_at_the_fermi_level_per_eV_per_atom": 0.22, "mean_states_per_eV_per_atom_in_ranges_from_the_fermi_level": {"−1.5 to 0 eV": 0.055, "−0.3 to 0 eV": 0.22, "0 to 0.3 eV": 0.23, "0 to 1.5 eV": 0.32}, "shares_at_the_fermi_level_percent": {"Mn 3d": 46, "O 2p": 44, "Sb 5p": 3, "Sb 5s": 1, "the rest": 6}, "states_at_the_fermi_level_per_eV_per_atom_of_its_element": {"Mn 3d": 0.42, "Sb 5s": 0.016, "Sb 5p": 0.071, "O 2p": 0.15}}, "ground_state": {"method": "r²SCAN+U", "program": "our DFT code", "energy_above_hull_meV_per_atom": 95, "magnetic_order": "ferromagnetic"}, "notes_on_the_results": {"notes": ["Within 1.5 eV of the Fermi level the density of states, per eV and atom and averaged over about 0.1 eV, is highest (0.60) at +1.45 eV. Unaveraged, it is under 0.002, as in a gap or a very light band, from about −1.87 to −0.52 eV.", "The remaining notes are on the crystal's structure and ground state.", "The electrons with a U may settle in several states, and this is the lowest that a search found in this cell.", "The ground state's Fermi level lies about 0.5 eV above a gap of about 1.4 eV, with 2 electrons between them for every 24 atoms.", "The crystal comes out as a metal with its U, which suits insulators: a U favours moments, and an order of charges or orbitals that would open a gap can be missed."]}, "run_times": {"this_property": ["Our DFT code, r²SCAN+U single point with density of states (24 atoms, 196 k-points, 1,183-point k-mesh for the density of states, spin-polarised): 1.8 min on 16 vCPUs (AMD EPYC)."]}}